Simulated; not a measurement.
{"formula": "Y6Rh5Ga", "space_group": "Immm", "property": "relaxed structure and formation energy", "method": {"name": "r²SCAN", "program": "dft", "known_error": "On alloys and other crystals with few anions or none in our tests, it missed measured formation enthalpies by 0.05 eV per atom and volumes by 1.5% on average. Its competing phases and elements may have used any of our builds. Put on one zero, their energies agreed within 0.13 meV per atom in nine of ten, but about one magnetic run in fifty ended in another state."}, "notes": ["A learned potential took the relaxation's first steps, and DFT finished it. No distortion of lower symmetry was looked for, except any that an order of spins or orbitals brings, so the crystal may be unstable against one.", "The hull is built from a list of measured and predicted phases of these elements, in the same method. Most of those were relaxed by a learned potential and then loosely by DFT, which in a few left the potential's cell as it was.", "In our tests the cohesive energies of 22 transition metals missed by 0.4 eV per atom on average, and a compound carries its elements' errors in proportion.", "The states at the Fermi level are averaged over about 0.1 eV.", "A label such as Y1 counts that element's sites, in the structure's order.", "The formation energy is relative to hcp Y (ferromagnetic in r²SCAN, unlike the real metal; the moments lower that metal by about 40 meV per Y atom), fcc Rh and α-Ga.", "Our list of phases has no other structure of this formula, so none was compared."], "values": {"formation_energy_eV_per_atom": -0.814, "energy_above_hull_meV_per_atom": 42, "cohesive_energy_eV_per_atom": 5.38, "band_gap_eV": 0.0, "states_at_fermi_level_per_eV_per_atom": 0.49, "unenhanced_sommerfeld_coefficient_mJ_per_K2_per_mol_of_atoms": 1.15, "density_g_per_cm3": 7.57, "volume_Å3_per_atom": 20.43, "magnetic_order": "none", "dimensions_of_bonding": 3, "is_polar": false, "nearest_neighbours_Å": {"Y–Rh": 2.95, "Y–Ga": 3.01}, "neighbours": {"Y1": "6 Rh (2 at 2.95, 2 at 2.97 and 2 at 3.00 Å), 2 Ga at 3.01 Å and 6 Y (1 at 3.35, 4 at 3.46 and 1 at 3.57 Å)", "Y2": "7 Rh at 2.96 to 3.00 Å, 1 Ga at 3.03 Å and 6 Y at 3.38 to 3.51 Å", "Rh1": "8 Y (4 at 2.95 and 4 at 3.00 Å), 4 Rh at 3.45 Å and 2 Ga at 3.46 Å", "Rh2": "8 Y (2 at 2.96 and 6 at 2.97 Å) and 6 Rh (2 at 3.44, 2 at 3.45 and 2 at 3.46 Å)", "Rh3": "8 Y (2 at 2.96, 4 at 2.99 and 2 at 3.00 Å), 2 Ga at 3.42 Å and 4 Rh (2 at 3.44 and 2 at 3.46 Å)", "Ga": "8 Y (4 at 3.01 and 4 at 3.03 Å) and 6 Rh (4 at 3.42 and 2 at 3.46 Å)"}, "lowest_mixture_of_other_formulas": [{"formula": "YRh", "space_group": "Pm-3m", "share_of_atoms": 0.833, "formation_energy_eV_per_atom": -0.874, "structure_is_from": "the Materials Project"}, {"formula": "YGa", "space_group": "Cmcm", "share_of_atoms": 0.167, "formation_energy_eV_per_atom": -0.764, "structure_is_from": "the Materials Project"}], "energy_above_that_mixture_meV_per_atom": 42}, "structure": {"cell": {"a": 4.853, "b": 6.917, "c": 14.61}, "sites": [["Y", "4g", 0, 0.2418, 0], ["Y", "8l", 0, 0.2536, 0.3307], ["Rh", "2b", 0, 0.5, 0.5], ["Rh", "4i", 0, 0, 0.1676], ["Rh", "4j", 0.5, 0, 0.3349], ["Ga", "2c", 0.5, 0.5, 0]], "relaxed_in": "r²SCAN", "before_relaxation": {"source": "a calculated one from the Alexandria database", "space_group": "Immm", "cell": {"a": 4.891, "b": 6.924, "c": 14.739}, "sites": [["Y", "4g", 0, 0.2419, 0], ["Y", "8l", 0, 0.2536, 0.3306], ["Rh", "2b", 0, 0.5, 0.5], ["Rh", "4i", 0, 0, 0.1676], ["Rh", "4j", 0.5, 0, 0.3352], ["Ga", "2c", 0.5, 0.5, 0]]}}, "notes_on_the_results": {"notes": ["No lower state came from starting with parallel or opposed spins."]}, "run_times": {"relaxation_and_ground_state": ["The learned potential PET-MAD, first guess at the structure, which DFT may not use (12 atoms): 13 s on 4 vCPUs (AMD EPYC).", "r²SCAN single point, 10 runs (12 atoms): from 10 s (144 k-points, light settings) to 33 s (135 k-points, spin-polarised, light settings) on 4 vCPUs, summing to 3.7 min.", "r²SCAN single point, 2 runs: 11 s (12 atoms, 432 k-points) and 27 s (24 atoms, 72 k-points, spin-polarised, light settings) on 16 vCPUs (AMD EPYC).", "r²SCAN relaxation, 2 runs (12 atoms): 8 s (160 k-points, 5 steps) and 21 s (432 k-points, 4 steps) on 16 vCPUs (AMD EPYC).", "r²SCAN single point with band energies (12 atoms, 192 k-points, bands at 175 k-points): 17 s on 16 vCPUs (AMD EPYC).", "Together these used 38 vCPU-minutes."]}}